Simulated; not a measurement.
{"formula": "PbYbF6", "space_group": "C2/m", "property": "a calculation that gave no result", "of": {"calculation": "a calculation of field gradients", "settings": {"element": "F", "spin_orbit": false}}, "method": {"name": "a calculation of field gradients, for the crystal as relaxed in r²SCAN", "program": "dft"}, "notes": ["The remaining notes are on the crystal's structure and ground state.", "r²SCAN binds trivalent Yb too weakly, by about 0.6 eV for each Yb atom beyond its usual error, and divalent YbCl₂ by 0.4, in our tests against measurement. It also puts Yb's filled 4f levels too high, which narrows the gap of a compound of divalent Yb or closes it.", "Beside the open 4f shell of trivalent Ce, Eu or Yb, the gap in r²SCAN usually opens at the 4f levels, and was 4 to 8 times too narrow in our tests on five oxides.", "With spin–orbit coupling a gap in r²SCAN is usually too narrow, so it needn't be nearer the real one than the gap without.", "r²SCAN can choose the wrong magnetic order, or give one to a crystal that really has none."], "caution": "The crystal's structure or ground state is in some doubt; see the notes after the results.", "structure": {"cell": {"a": 10.18, "b": 6.125, "c": 10.651, "beta": 109.58}, "sites": [["Pb", "2a", 0, 0, 0], ["Pb", "2d", 0, 0.5, 0.5], ["Yb", "4i", 0.2449, 0, 0.7543], ["F", "4i", 0.1691, 0, 0.9323], ["F", "4i", 0.3125, 0, 0.5935], ["F", "8j", 0.0989, 0.247, 0.132], ["F", "8j", 0.1037, 0.2473, 0.683]], "relaxed_in": "r²SCAN", "starting_structure": "a calculated one from the Open Quantum Materials Database"}, "ground_state": {"method": "r²SCAN", "program": "dft", "energy_above_hull_meV_per_atom": 128, "magnetic_order": "ferromagnetic", "kind_of_order_is_decided_in_this_method": false}, "notes_on_the_results": {"notes": ["The electrons settled in another state when they were calculated again.", "The remaining notes are on the crystal's structure and ground state.", "The crystal's relaxation began in space group Fm-3m with 8 atoms in the primitive cell, and didn't keep that symmetry.", "The magnetic order is undecided, since the lowest states are too close to rank with confidence.", "The gap depends on the order: in r²SCAN and on the same k-points, another state, with opposed spins and no net moment, has a gap that is 0.13 eV wider."]}, "run_times": {"this_calculation": ["r²SCAN single point with electric field gradients, 2 runs (32 atoms, 128 k-points, spin-polarised): 5.3 to 7.2 min each on 16 vCPUs (Intel Xeon)."]}}